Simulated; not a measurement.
{"formula": "Ni2PtUO8", "space_group": "Cmmm", "property": "plasma frequency and Fermi velocity", "method": {"name": "r²SCAN+U (U = 2.4 eV on Ni and 1 eV on uranium)", "program": "The DFT code and BoltzTraP2 26.3.1", "known_error": "In our tests on 28 metals, its plasma frequencies missed the measured ones by 13% in the median and were mostly too high, most of all in the magnets Fe and FeSn, at 1.7 and 2.6 times the measured."}, "notes": ["BoltzTraP2 interpolated the bands from 244 irreducible k-points. The sums over the Fermi surface are at 300 K, without spin–orbit coupling. The plasma frequency is Drude's, unscreened. All electrons are taken to have one mean free path λ, which isn't calculated. Correlations that make electrons heavier are left out.", "In reality an actinide's 5f bands are much changed by spin–orbit coupling and by correlation, which are left out, so these figures are only a rough guide wherever those bands reach the Fermi level.", "These figures depend on the U, and this method can leave a real Mott insulator metallic.", "These are the figures of the magnetic order that is given, and can change much with that order.", "The remaining notes are on the crystal's structure and ground state.", "r²SCAN+U can choose the wrong magnetic order, or give one to a crystal that really has none."], "caution": "The crystal's structure or ground state is in some doubt; see the notes after the results.", "structure": {"cell": {"a": 6.423, "b": 6.676, "c": 6.315}, "sites": [["Ni", "4k", 0, 0, 0.2385], ["Pt", "2b", 0.5, 0, 0], ["U", "2c", 0.5, 0, 0.5], ["O", "4g", 0.2011, 0, 0], ["O", "4h", 0.1914, 0, 0.5], ["O", "8n", 0, 0.302, 0.2376]], "relaxed_in": "r²SCAN+U (U = 2.4 eV on Ni and 1 eV on uranium)", "starting_structure": "a calculated one from the Alexandria database"}, "values": {"plasma_frequency_eV": 1.58, "rms_fermi_velocity_1e5_m_per_s": 2.69, "resistivity_times_mean_free_path_1e-16_ohm_m2": 55.2, "lowest_plasma_frequency_eV": 1.27, "highest_plasma_frequency_eV": 1.92, "resistivity_times_mean_free_path_along_best_axis_1e-16_ohm_m2": 38.4, "resistivity_times_mean_free_path_along_worst_axis_1e-16_ohm_m2": 80.5, "spin_polarisation_of_current_percent": 100}, "ground_state": {"method": "r²SCAN+U", "program": "dft", "energy_above_hull_meV_per_atom": 52, "magnetic_order": "ferromagnetic"}, "notes_on_the_results": {"notes": ["The plasma frequency is 1.92 eV along a, 1.48 along b and 1.27 along c, with a root mean square of 1.58.", "The resistivity times λ is 38.4 × 10⁻¹⁶ Ω m² along a, 62.9 along b and 80.5 along c, with a harmonic mean of 55.2.", "The mean plasma frequency is 1.58 eV for the majority spin and 0.01 eV for the minority spin, which add in squares. In these sums the two spins have 0.15 and 0.00 states per eV and atom. With one relaxation time, the current's spin polarisation is 100%, in favour of the majority spin.", "The remaining notes are on the crystal's structure and ground state.", "The crystal comes out as a metal with its U, which suits insulators: a U favours moments, and an order of charges or orbitals that would open a gap can be missed."]}, "run_times": {"this_property": ["r²SCAN+U single point with band energies, 3 runs (12 atoms, 768 k-points, spin-polarised): from 62 s (bands at 320 k-points) to 81 s (bands at 244 k-points) on 16 vCPUs (Intel Xeon), summing to 3.7 min.", "BoltzTraP2, band interpolation and Boltzmann transport, 2 runs (12 atoms, 6 bands): 3 s (244 irreducible k-points) and 4 s (93 irreducible k-points) on 4 vCPUs (Intel Xeon).", "Together these used 59 vCPU-minutes."]}}